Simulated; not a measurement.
{"formula": "LaAgO3", "space_group": "Pbcm", "property": "orbital make-up of the electronic states", "method": {"name": "r²SCAN, with Löwdin's projections of the states", "program": "our DFT code", "known_error": "In our tests on 61 crystals, our DFT code and VASP agreed within 0.05 eV on a centre and 1 point on a share nine times in ten, but another choice of orbitals often changes a share by 10 to 60% of itself, and typically moves a centre by 0.1 eV, or by 0.3 for an early metal's d and 0.7 for a metal's p."}, "notes": ["Our DFT code projects the states on free atoms' orbitals, made orthogonal by Löwdin's method, and our own script averages over energy, so counts and shares are approximate.", "A shell's centre is the mean energy of the middle 80% of its filled states, over all its element's atoms, and its marks are the means around their 10% and 90% points. Its count includes its share of the bonds, so a formally empty shell has one too.", "What a shell has below the lowest energy that is counted, as in the 2s bands of N, O and F, is left out, so its count can be short.", "Energies are from the valence-band top, and states are counted down to −12 eV. A shell may have gaps between its marks, so its centre is a mean and needn't be a level. Weight in a distant band can pull a mark far out, and the centre too.", "The shares of the highest filled and the lowest empty state are means over any states that are degenerate with them. Those within 0.3 eV can differ, since a flatter band nearby can outweigh that state.", "The rest of the states lies in shells that aren't named, such as most elements' outer s, or in no orbital, as between the atoms. Most metals' empty p shells aren't projected on, so their neighbours' counts and shares take in part of that weight.", "The d shell of La is wide enough to take in part of the neighbours' states, so its weight in the filled states can be too high.", "The f shell of La is empty in the free atom, so its count is mixed in from other states, and its weight in the filled states depends much on the projection.", "The remaining notes are on the crystal's structure and ground state.", "In our tests on oxides and fluorides of Cu or Ag that is beyond divalent, the gap in r²SCAN was typically 45 to 65% narrower than HSE06's, which may itself be too wide."], "caution": "The crystal's structure or ground state is in some doubt; see the notes after the results.", "structure": {"cell": {"a": 4.018, "b": 13.094, "c": 5.7}, "sites": [["Ag", "4d", 0.0773, 0.1721, 0.25], ["La", "4d", 0.2623, 0.9182, 0.25], ["O", "4c", 0.8305, 0.25, 0], ["O", "8e", 0.255, 0.0796, 0.0068]], "relaxed_in": "r²SCAN", "starting_structure": "a calculated one from the Open Quantum Materials Database"}, "values": {"filled_shells": {"Ag 4d": {"electrons_per_atom": 9.0, "centre_eV": -4.18, "lower_mark_eV": -5.7, "upper_mark_eV": -1.3}, "La 5d": {"electrons_per_atom": 1.1, "centre_eV": -2.34, "lower_mark_eV": -4.8, "upper_mark_eV": -0.8}, "La 4f": {"electrons_per_atom": 0.2, "centre_eV": -1.19, "lower_mark_eV": -3.4, "upper_mark_eV": -0.3}, "O 2p": {"electrons_per_atom": 4.8, "centre_eV": -1.83, "lower_mark_eV": -4.9, "upper_mark_eV": -0.4}}, "shares_within_0.3_eV_of_the_valence_band_top_percent": {"O 2p": 80, "Ag 4d": 13, "La 4f": 2, "La 5d": 2, "the rest": 4}, "shares_within_0.3_eV_of_the_conduction_band_bottom_percent": {"O 2p": 57, "Ag 4d": 32, "La 5d": 3, "La 4f": 1, "the rest": 6}, "shares_of_the_highest_filled_state_percent": {"O 2p": 78, "Ag 4d": 15, "La 4f": 2, "the rest": 4}, "shares_of_the_lowest_empty_state_percent": {"O 2p": 53, "Ag 4d": 34, "La 5d": 5, "La 4f": 2, "the rest": 7}}, "ground_state": {"method": "r²SCAN", "program": "our DFT code", "energy_above_hull_meV_per_atom": 0, "magnetic_order": "none"}, "notes_on_the_results": {"notes": ["The remaining notes are on the crystal's structure and ground state.", "Learned potentials relaxed some other structures of this formula and put them higher, and DFT didn't calculate them, so one may still be lower."]}, "run_times": {"this_property": ["Our DFT code, r²SCAN single point with density of states (20 atoms, 90 k-points, 700-point k-mesh for the density of states): 32 s on 16 vCPUs (AMD EPYC)."]}}